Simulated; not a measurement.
{"formula": "Er4Si2O7S3", "space_group": "I4_1/amd", "property": "elastic stiffness", "method": {"name": "r²SCAN, from the stresses under small strains with the atoms relaxed, at 0 K", "program": "our DFT code", "known_error": "In our tests of r²SCAN on semiconductors and insulators without moments, the bulk modulus was typically 6% from the measured one (167 crystals), and the shear modulus 4%, mostly too high (57)."}, "notes": ["The remaining notes are on the crystal's structure and ground state.", "Er is calculated as trivalent, with its 4f electrons held in the core, so their moment and levels are left out. Its PAW file is pslibrary's, regenerated with an added f projector that was set by agreement with VASP.", "The gap in r²SCAN is usually too narrow, but the 4f levels that are left out, above all Pr's and Tb's, can really lie inside a wide gap, and make the real one narrower still."], "caution": "Some of these results are doubtful; see the notes after them.", "values": {"bulk_modulus_GPa": null, "shear_modulus_GPa": null, "young_modulus_GPa": null, "poisson_ratio": null, "elastically_stable": null, "elastic_constants_GPa": null, "density_g_per_cm3": 6.88}, "measured": ["Measured: density 6.813 g/cm³ (tetragonal, from X-ray lattice parameters)."], "structure": {"origin_choice": 2, "cell": {"a": 11.568, "c": 13.473}, "sites": [["Er", "16g", 0.1723, 0.4223, 0.875], ["Er", "16h", 0, 0.0136, 0.3404], ["Si", "16h", 0, 0.1245, 0.0957], ["O", "8e", 0, 0.25, 0.1491], ["O", "16h", 0, 0.016, 0.1736], ["O", "32i", 0.1239, 0.1087, 0.041], ["S", "4a", 0, 0.75, 0.125], ["S", "4b", 0, 0.25, 0.375], ["S", "16f", 0.3542, 0, 0]], "relaxed_in": "r²SCAN", "starting_structure": "a measured one from the Crystallography Open Database"}, "ground_state": {"method": "r²SCAN", "program": "our DFT code", "energy_above_hull_meV_per_atom": 4, "magnetic_order_without_4f_moments": "none"}, "notes_on_the_results": {"notes": ["A strain of about 1% moves atoms by up to 0.30 Å, too far for the stresses to be taken as linear in it, so there are no reliable elastic constants. The crystal is very soft along that motion, or unstable. Atoms of the site O1, counting that element's sites in the structure's order, move furthest, one of them roughly along a, under the strain ε₂ = +1%, ε₅ = −1.5% (x along a and y in the plane of a and b).", "A linear fit to the stresses all the same gives, in GPa, C₁₁ = 229, C₁₂ = 87.2, C₁₃ = 83.0, C₃₃ = 255, C₄₄ = 35.5, C₆₆ = 69.4 (atoms relaxed under strains of about 1%, x along a and y in the plane of a and b). Hill's mean of those gives a bulk modulus of 135 GPa and a shear modulus of 55.2 GPa. These numbers may be far off, and don't count as results."]}, "run_times": {"this_property": ["Our DFT code, r²SCAN relaxation in a fixed cell for the elastic constants, 4 runs (64 atoms, 3×3×3 k-mesh): from 32 s (6 steps) to 86 s (7 steps) on 16 vCPUs, summing to 4.0 min."]}}